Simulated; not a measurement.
{"material": "amorphous SiO₂/largely crystalline HfO₂ with an oxide layer of 50% Hg and 50% Ta", "family": "dipole layers between amorphous silica and largely crystalline hafnia", "design": {"dopant": "Hg", "codopant": "Ta", "share": 50}, "added_cations_1e14_per_cm2": {"Hg": 3.63, "Ta": 3.63}, "method": "Learned potentials made this structure. NEP89 quenched the two films, and PET-MAD relaxed them, and then, with every mass set to 25 u, melted the middle of the stack at 5000 K, held it at 3200 K for 4.5 ps, cooled it to 1400 K in 9 ps and then to 100 K, and relaxed it. r²SCAN at 500 eV (PAW, Γ point, dipole correction) then relaxed it for up to 12 steps, towards 0.12 eV/Å. Atoms tagged 0 stayed where the potentials put them, and those tagged 2 moved as one body. The undoped stacks' and crystalline oxides' values were calculated beforehand in the DFT code, with the same PAW files. A threshold shift is the vacuum step of a blank, which is the same stack with a layer of HfO₂, less this stack's.", "check_against_measurements": "This method missed its check: for six elements, differences between mean shifts were 0.32 V off, where 0.25 was allowed and predicting no change gives 0.44. That supports a large change's direction, and not its size. The other quantities are unchecked. No measured shift was compared for Hg.", "limits": "There is no silicon channel, gate metal or fixed charge, and the layer was put at the interface by hand. The potentials have no explicit long-range electrostatics. PET-MAD's energies favour large dipoles more than r²SCAN's do, so it probably exaggerates differences between layers. The slab's free faces can set its gap. The melt's height is fixed by an assumed volume for each oxide, which the added thickness mostly repeats.", "note": "This is one small glass. Its step scatters from glass to glass by 0.6 to 1.2 V, depending on the layer, so only the mean of many is a prediction. A state's shares are as the DFT code divides it among the atoms, and another division would give other shares.", "zero_of_the_shifts": "The blank only adds HfO₂ to HfO₂, which should shift nothing, yet its vacuum step lies 0.26 ± 0.05 V from that of the stack with no layer, for an unknown cause. So the zero of these shifts is unsure by about that much, and those from the blank were mostly more negative than the measured ones.", "r2SCAN": {"vacuum_step_hafnia_less_silica_eV": -1.246, "slab_gap_eV": 2.931, "highest_filled_state_shares": {"O": 0.85, "Si": 0.0, "Hf": 0.04, "Ta": 0.01, "Hg": 0.1}, "lowest_empty_state_shares": {"O": 0.47, "Si": 0.01, "Hf": 0.05, "Ta": 0.11, "Hg": 0.37}, "threshold_shift_V": 0.219, "largest_force_left_eV_per_angstrom": 0.054, "dopants": {"Hg": {"effective_coordination_number": 2.59, "oxygen_bond_angstrom": 2.07, "share_of_its_oxygens_on_Si": 0.18, "share_of_its_oxygens_on_Hf": 0.55}, "Ta": {"effective_coordination_number": 4.9, "oxygen_bond_angstrom": 1.933, "share_of_its_oxygens_on_Si": 0.19, "share_of_its_oxygens_on_Hf": 0.71}}, "Si_O_Si_bridges": 44, "oxygens_on_one_Si": 8, "O_O_bonds": 0}, "structure_from_the_learned_potentials": {"cell_angstrom": [10.5, 10.5, 29.0], "elements": "O Si O Si O O O O O O Si O Si O O O O Si O Si O O O Si O O Si O O O O Si Si Si O O Si O Si O O O O O O O Si Si Si O Si O Si Si O Si O O O O Si O Si Si O O O O O O Si O O Hf O O O O O O O Hf O O Hf O O Hf Hf Hf Hf O O O O O Hf O O O O O Hf O Hf Hf Hf O Hf O Hf Hf O O O Hf O Hf Hf O O O O Hf O O O O O O Hf O O Hf O O Hf O O Hf Hf O O O O O O O Ta O Hg O O Ta O O Ta Hg O O Ta O Hg Hg O O", "tags": "1000110001011011010110111001100111110001110011100010011110000100000001001121121222111222111222112121122121211221121121122122122221122211211222111111111111111111111111", "positions_angstrom": [[1.041, 3.651, 9.592], [8.499, 0.38, 6.262], [6.005, 5.307, 7.854], [9.253, 5.872, 6.796], [5.876, 2.365, 11.489], [7.104, 3.594, 9.543], [2.183, 1.842, 8.042], [8.112, 10.235, 7.705], [0.698, 2.908, 6.122], [6.211, 9.085, 9.261], [9.8, 2.844, 6.969], [9.537, 5.427, 10.128], [1.009, 2.096, 9.136], [5.594, 0.103, 7.235], [4.523, 2.66, 19.946], [1.479, 1.498, 13.038], [1.512, 9.627, 7.711], [6.5, 8.531, 10.759], [10.091, 1.973, 8.305], [9.126, 6.947, 9.711], [4.576, 4.067, 9.844], [7.318, 10.379, 5.25], [6.899, 1.028, 9.532], [4.583, 3.338, 11.308], [9.635, 2.791, 13.892], [7.854, 5.862, 5.964], [1.434, 7.113, 5.947], [3.271, 10.371, 11.743], [2.568, 8.192, 9.677], [1.994, 0.681, 5.682], [9.397, 4.352, 7.335], [1.476, 7.499, 10.689], [2.297, 1.188, 11.679], [4.247, 4.241, 14.06], [3.25, 2.464, 11.394], [4.958, 8.204, 11.331], [5.011, 2.874, 6.047], [5.503, 6.865, 5.746], [4.252, 7.87, 5.754], [7.699, 7.377, 10.43], [2.185, 8.021, 12.054], [1.256, 1.12, 10.406], [9.069, 6.907, 8.06], [4.816, 9.271, 5.038], [10.419, 7.852, 10.272], [1.556, 5.882, 10.768], [7.181, 2.28, 10.499], [2.5, 8.381, 8.103], [2.096, 2.129, 6.438], [8.59, 2.023, 6.239], [3.631, 8.815, 12.141], [5.71, 4.23, 5.465], [5.738, 3.947, 8.73], [0.429, 4.74, 10.592], [8.55, 2.251, 11.387], [9.098, 3.378, 12.466], [0.073, 4.002, 12.003], [1.685, 7.072, 7.567], [0.053, 6.23, 5.829], [9.991, 10.393, 5.955], [1.025, 9.971, 6.181], [4.018, 8.737, 13.703], [6.66, 10.376, 8.417], [6.28, 5.552, 6.253], [3.852, 8.416, 7.221], [5.303, 1.534, 5.165], [3.381, 3.003, 6.012], [5.571, 2.79, 7.591], [1.128, 8.597, 5.352], [4.634, 4.449, 12.495], [5.718, 0.02, 5.612], [2.946, 6.941, 5.261], [8.477, 7.905, 20.251], [9.754, 1.47, 19.67], [6.354, 9.214, 22.142], [4.109, 9.436, 16.414], [2.802, 3.538, 14.091], [6.352, 3.967, 22.143], [1.146, 5.332, 20.353], [8.105, 3.641, 23.954], [8.104, 8.892, 23.955], [4.602, 5.081, 22.437], [4.284, 3.106, 17.063], [3.124, 8.187, 18.911], [2.893, 1.527, 19.919], [9.853, 9.215, 22.138], [1.111, 1.198, 23.902], [8.103, 10.33, 22.428], [8.238, 4.105, 18.29], [0.6, 6.35, 16.584], [6.559, 6.561, 19.737], [9.856, 1.24, 21.947], [4.605, 1.198, 23.901], [2.851, 3.968, 22.144], [7.659, 9.148, 16.74], [9.913, 5.294, 18.088], [4.605, 10.328, 22.429], [5.528, 0.827, 14.955], [1.102, 3.638, 23.962], [9.476, 7.056, 15.596], [9.617, 2.618, 18.061], [6.354, 6.491, 21.952], [2.853, 7.744, 23.533], [6.641, 7.583, 14.525], [2.853, 2.492, 23.529], [5.464, 4.995, 16.682], [9.854, 2.494, 23.53], [2.262, 5.772, 18.065], [8.169, 9.132, 18.716], [1.099, 8.892, 23.956], [1.103, 5.079, 22.436], [9.938, 6.571, 19.772], [7.93, 0.165, 20.132], [2.856, 1.245, 21.941], [8.224, 5.302, 20.209], [1.225, 9.271, 18.91], [4.599, 3.639, 23.957], [4.587, 9.509, 18.434], [3.947, 7.642, 15.371], [9.857, 3.964, 22.143], [8.096, 1.202, 23.899], [7.843, 7.012, 18.092], [1.11, 6.451, 23.905], [1.102, 10.331, 22.428], [1.11, 0.105, 20.388], [2.858, 6.494, 21.949], [2.852, 9.219, 22.147], [9.853, 6.49, 21.952], [8.105, 6.45, 23.907], [7.326, 5.373, 16.171], [6.192, 1.61, 19.904], [6.352, 1.241, 21.943], [4.605, 8.888, 23.955], [6.354, 7.742, 23.534], [6.251, 4.906, 18.56], [1.186, 2.507, 19.662], [9.854, 7.747, 23.531], [4.59, 0.052, 20.273], [2.051, 7.453, 15.799], [6.352, 2.493, 23.527], [8.105, 5.08, 22.434], [4.604, 6.448, 23.911], [7.903, 4.434, 12.455], [7.875, 2.695, 19.789], [7.203, 9.508, 11.833], [0.034, 7.796, 18.052], [1.141, 7.802, 20.29], [5.458, 3.555, 14.913], [1.013, 2.89, 14.4], [1.245, 1.673, 15.772], [6.342, 10.364, 13.41], [4.492, 5.978, 20.163], [7.108, 2.935, 16.949], [7.718, 7.343, 16.145], [0.778, 4.444, 15.638], [5.75, 0.775, 17.991], [2.669, 6.475, 19.791], [1.269, 3.587, 17.796], [9.92, 10.299, 18.506], [6.123, 8.53, 19.2], [5.639, 2.003, 16.404], [2.728, 0.204, 18.363], [2.699, 0.28, 15.825], [7.29, 6.039, 13.398], [4.202, 5.65, 14.881], [5.187, 6.988, 16.887]]}, "structure_after_r2SCAN": {"cell_angstrom": [10.5, 10.5, 29.0], "elements": "O Si O Si O O O O O O Si O Si O O O O Si O Si O O O Si O O Si O O O O Si Si Si O O Si O Si O O O O O O O Si Si Si O Si O Si Si O Si O O O O Si O Si Si O O O O O O Si O O Hf O O O O O O O Hf O O Hf O O Hf Hf Hf Hf O O O O O Hf O O O O O Hf O Hf Hf Hf O Hf O Hf Hf O O O Hf O Hf Hf O O O O Hf O O O O O O Hf O O Hf O O Hf O O Hf Hf O O O O O O O Ta O Hg O O Ta O O Ta Hg O O Ta O Hg Hg O O", "tags": "1000110001011011010110111001100111110001110011100010011110000100000001001121121222111222111222112121122121211221121121122122122221122211211222111111111111111111111111", "positions_angstrom": [[1.041, 3.592, 9.634], [8.499, 0.38, 6.262], [6.005, 5.307, 7.854], [9.253, 5.872, 6.796], [5.874, 2.341, 11.478], [7.103, 3.593, 9.542], [2.183, 1.842, 8.042], [8.112, 10.235, 7.705], [0.698, 2.908, 6.122], [6.217, 9.077, 9.255], [9.8, 2.844, 6.969], [9.525, 5.389, 10.112], [1.006, 2.054, 9.134], [5.594, 0.103, 7.235], [4.342, 2.511, 19.9], [1.417, 1.373, 12.953], [1.512, 9.627, 7.711], [6.481, 8.472, 10.737], [10.091, 1.973, 8.305], [9.114, 6.912, 9.708], [4.569, 4.033, 9.84], [7.318, 10.379, 5.25], [6.88, 1.024, 9.524], [4.547, 3.261, 11.281], [9.58, 2.666, 13.853], [7.854, 5.862, 5.964], [1.434, 7.113, 5.947], [3.263, 10.275, 11.734], [2.545, 8.175, 9.674], [1.994, 0.681, 5.682], [9.397, 4.352, 7.335], [1.457, 7.457, 10.674], [2.281, 1.078, 11.623], [4.16, 4.056, 14.054], [3.243, 2.344, 11.33], [4.94, 8.123, 11.296], [5.011, 2.874, 6.047], [5.503, 6.865, 5.746], [4.252, 7.87, 5.754], [7.68, 7.329, 10.405], [2.16, 7.946, 12.048], [1.247, 1.012, 10.349], [9.069, 6.907, 8.06], [4.816, 9.271, 5.038], [10.399, 7.814, 10.279], [1.541, 5.842, 10.734], [7.174, 2.27, 10.485], [2.5, 8.381, 8.103], [2.096, 2.129, 6.438], [8.59, 2.023, 6.239], [3.617, 8.717, 12.13], [5.71, 4.23, 5.465], [5.738, 3.947, 8.73], [0.409, 4.701, 10.594], [8.562, 2.205, 11.334], [9.084, 3.309, 12.443], [0.041, 3.979, 12.012], [1.685, 7.072, 7.567], [0.053, 6.23, 5.829], [9.991, 10.393, 5.955], [1.025, 9.971, 6.181], [4.004, 8.594, 13.686], [6.66, 10.376, 8.417], [6.28, 5.552, 6.253], [3.852, 8.416, 7.221], [5.303, 1.534, 5.165], [3.381, 3.003, 6.012], [5.571, 2.79, 7.591], [1.128, 8.597, 5.352], [4.524, 4.341, 12.494], [5.718, 0.02, 5.612], [2.946, 6.941, 5.261], [8.332, 7.785, 20.21], [9.561, 1.301, 19.638], [6.168, 9.085, 22.108], [3.99, 9.223, 16.416], [2.75, 3.296, 14.11], [6.166, 3.838, 22.109], [0.961, 5.195, 20.318], [7.919, 3.512, 23.92], [7.918, 8.763, 23.921], [4.416, 4.952, 22.403], [4.147, 2.914, 17.017], [2.959, 8.051, 18.93], [2.715, 1.379, 19.88], [9.667, 9.086, 22.104], [0.925, 1.07, 23.868], [7.917, 10.201, 22.394], [8.098, 3.948, 18.252], [0.541, 6.188, 16.57], [6.365, 6.383, 19.709], [9.67, 1.111, 21.913], [4.419, 1.07, 23.867], [2.664, 3.839, 22.11], [7.527, 8.956, 16.702], [9.776, 5.117, 18.047], [4.418, 10.2, 22.395], [5.368, 0.618, 14.941], [0.915, 3.51, 23.928], [9.377, 6.841, 15.557], [9.413, 2.42, 18.027], [6.167, 6.362, 21.918], [2.667, 7.616, 23.499], [6.451, 7.346, 14.59], [2.667, 2.363, 23.495], [5.347, 4.79, 16.674], [9.668, 2.365, 23.496], [2.115, 5.65, 18.035], [7.946, 8.995, 18.706], [0.913, 8.763, 23.922], [0.917, 4.95, 22.402], [9.761, 6.423, 19.721], [7.732, 0.03, 20.112], [2.67, 1.116, 21.907], [8.057, 5.166, 20.174], [1.051, 9.121, 18.888], [4.413, 3.51, 23.923], [4.412, 9.357, 18.434], [3.894, 7.453, 15.346], [9.67, 3.835, 22.108], [7.91, 1.073, 23.865], [7.716, 6.849, 18.088], [0.923, 6.322, 23.871], [0.916, 10.202, 22.394], [0.93, -0.013, 20.348], [2.672, 6.366, 21.915], [2.666, 9.09, 22.113], [9.667, 6.362, 21.918], [7.919, 6.322, 23.873], [7.23, 5.174, 16.203], [6.024, 1.491, 19.88], [6.166, 1.112, 21.909], [4.418, 8.76, 23.921], [6.168, 7.614, 23.5], [6.093, 4.718, 18.553], [1.02, 2.374, 19.565], [9.668, 7.618, 23.497], [4.406, -0.085, 20.244], [1.977, 7.259, 15.712], [6.165, 2.365, 23.493], [7.919, 4.952, 22.4], [4.418, 6.319, 23.877], [7.877, 4.347, 12.442], [7.709, 2.558, 19.786], [7.17, 9.425, 11.839], [-0.047, 7.616, 17.978], [0.95, 7.664, 20.263], [5.385, 3.363, 14.873], [0.951, 2.664, 14.38], [1.082, 1.359, 15.664], [6.26, 10.233, 13.406], [4.312, 5.806, 20.15], [6.952, 2.756, 16.934], [7.643, 7.141, 16.151], [0.745, 4.214, 15.674], [5.615, 0.594, 17.974], [2.49, 6.325, 19.759], [1.109, 3.36, 17.703], [9.723, 10.112, 18.508], [5.932, 8.346, 19.183], [5.5, 1.81, 16.382], [2.557, 0.049, 18.32], [2.59, 0.036, 15.767], [7.168, 5.863, 13.438], [4.09, 5.452, 14.878], [5.032, 6.764, 16.914]]}, "run_times": ["melt and quench of 2 cells with the learned potential PET-MAD, 64 runs (166 atoms): 2,967 to 5,848 s each on 4 vCPUs (AMD EPYC, Intel Xeon).", "r²SCAN relaxation, 120 runs (166 atoms): 178 to 1,209 s each on 16 vCPUs (AMD EPYC, Intel Xeon).", "HSE06 single point, 3 runs (166 atoms): 631 to 930 s each on 16 vCPUs (AMD EPYC, Intel Xeon)."]}